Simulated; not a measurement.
{"formula": "YMoB4", "space_group": "Pbam", "property": "electric field gradients and quadrupole couplings", "method": {"name": "r²SCAN", "program": "dft", "known_error": "In our tests on 74 crystals, 83 quadrupole couplings of various elements lay typically 10% from the measured ones, and within 25% four times in five, though small ones can be far off."}, "notes": ["The gradients are for atoms at rest. Vzz is the tensor's principal value of largest size. A coupling is the size of eQVzz/h, for the isotope's tabulated quadrupole moment Q (Stone, IAEA, INDC(NDS)-0833, 2021). A site's number counts its element's sites in the structure's order.", "The remaining notes are on the crystal's structure and ground state.", "In an intermetallic compound, boride, carbide or silicide of a transition metal, the gap in r²SCAN can be too wide as well as too narrow."], "values": {"sites": {"Y": {"Vzz_1e21_V_per_m2": -4.03, "asymmetry": 0.53}, "Mo": {"Vzz_1e21_V_per_m2": -2.86, "asymmetry": 0.39, "isotope": "95Mo", "quadrupole_coupling_size_MHz": 1.52, "highest_NQR_line_MHz": 0.444}, "B1": {"Vzz_1e21_V_per_m2": -0.69, "asymmetry": 0.52, "Vzz_axis": "at 42° to its shortest bond (to B)", "isotope": "11B", "quadrupole_coupling_size_MHz": 0.68, "highest_NQR_line_MHz": 0.356}, "B2": {"Vzz_1e21_V_per_m2": -0.24, "asymmetry": 0.63, "Vzz_axis": "towards a neighbouring B", "isotope": "11B", "quadrupole_coupling_size_MHz": 0.239, "highest_NQR_line_MHz": 0.127}, "B3": {"Vzz_1e21_V_per_m2": -0.74, "asymmetry": 0.36, "Vzz_axis": "towards a neighbouring B", "isotope": "11B", "quadrupole_coupling_size_MHz": 0.726, "highest_NQR_line_MHz": 0.371}, "B4": {"Vzz_1e21_V_per_m2": 0.67, "asymmetry": 0.71, "Vzz_axis": "at 89° to its shortest bond (to B)", "isotope": "11B", "quadrupole_coupling_size_MHz": 0.657, "highest_NQR_line_MHz": 0.355}}}, "structure": {"cell": {"a": 6.024, "b": 11.638, "c": 3.623}, "sites": [["Y", "4g", 0.1272, 0.1496, 0], ["Mo", "4g", 0.1285, 0.417, 0], ["B", "4h", 0.024, 0.6932, 0.5], ["B", "4h", 0.1138, 0.5473, 0.5], ["B", "4h", 0.1339, 0.9681, 0.5], ["B", "4h", 0.214, 0.8142, 0.5]], "relaxed_in": "r²SCAN", "starting_structure": "a measured one from the Crystallography Open Database"}, "ground_state": {"method": "r²SCAN", "program": "dft", "energy_above_hull_meV_per_atom": 0, "magnetic_order": "none"}, "notes_on_the_results": {"notes": ["By Löwdin's projections, B1's p orbital along the axis of Vzz holds 0.89 electrons, and the two across it 0.84 each on average; B3's p orbital along the axis of Vzz holds 0.89 electrons, and the two across it 0.84 each on average; B4's p orbital along the axis of Vzz holds 0.78 electrons, and the two across it 0.90 each on average. These counts move charge from anions to cations, so they compare only between sites with like neighbours, and to about 0.03 electron. So small an imbalance says little about the gradient."]}, "run_times": {"this_property": ["r²SCAN single point with electric field gradients (24 atoms, 162 k-points): 8 s on 16 vCPUs (AMD EPYC).", "r²SCAN single point (24 atoms, 162 k-points): 5 s on 16 vCPUs (AMD EPYC).", "Together these used 3.5 vCPU-minutes."]}}